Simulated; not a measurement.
{"formula": "Ca8Cu2Ga", "space_group": "Cm", "property": "electric field gradients and quadrupole couplings", "method": {"name": "r²SCAN", "program": "dft", "known_error": "In our tests on 74 crystals, 83 quadrupole couplings of various elements lay typically 10% from the measured ones, and within 25% four times in five, though small ones can be far off."}, "notes": ["The gradients are for atoms at rest. Vzz is the tensor's principal value of largest size. A coupling is the size of eQVzz/h, for the isotope's tabulated quadrupole moment Q (Stone, IAEA, INDC(NDS)-0833, 2021). A site's number counts its element's sites in the structure's order."], "caution": "Some of these results are doubtful; see the notes after them.", "structure": {"cell": {"a": 9.182, "b": 13.509, "c": 5.766, "beta": 105.04}, "sites": [["Ca", "2a", 0, 0, 0], ["Ca", "2a", 0.2652, 0, 0.6254], ["Ca", "4b", 0.1304, 0.2664, 0.8104], ["Ca", "4b", 0.3289, 0.3697, 0.3942], ["Ca", "4b", 0.4356, 0.1301, 0.2164], ["Cu", "4b", 0.1338, 0.1849, 0.3129], ["Ga", "2a", 0.6314, 0, 0.8832]], "relaxed_in": "r²SCAN", "starting_structure": "a calculated one from the Alexandria database"}, "values": {"sites": {"Ca1": {"Vzz_1e21_V_per_m2": 2.2, "asymmetry": 0.84, "isotope": "43Ca", "quadrupole_coupling_size_MHz": 2.17, "highest_NQR_line_MHz": 0.43}, "Ca2": {"Vzz_1e21_V_per_m2": 2.44, "asymmetry": 0.95, "isotope": "43Ca", "quadrupole_coupling_size_MHz": 2.41, "highest_NQR_line_MHz": 0.466}, "Ca3": {"Vzz_1e21_V_per_m2": 2.43, "asymmetry": 0.43, "isotope": "43Ca", "quadrupole_coupling_size_MHz": 2.39, "highest_NQR_line_MHz": 0.503}, "Ca4": {"Vzz_1e21_V_per_m2": -1.39, "asymmetry": 0.35, "isotope": "43Ca", "quadrupole_coupling_size_MHz": 1.37, "highest_NQR_line_MHz": 0.29}, "Ca5": {"Vzz_1e21_V_per_m2": 2.58, "asymmetry": 0.41, "isotope": "43Ca", "quadrupole_coupling_size_MHz": 2.55, "highest_NQR_line_MHz": 0.536}, "Cu": {"Vzz_1e21_V_per_m2": 1.0, "asymmetry": 0.86, "Vzz_axis": "at 27° to its shortest bond (to Ca)", "isotope": "63Cu", "quadrupole_coupling_size_MHz": 5.3, "highest_NQR_line_MHz": 2.95}, "Ga": {"Vzz_1e21_V_per_m2": 2.84, "asymmetry": 0.05, "isotope": "69Ga", "quadrupole_coupling_size_MHz": 11.7, "highest_NQR_line_MHz": 5.86}}}, "ground_state": {"method": "r²SCAN", "program": "dft", "energy_above_hull_meV_per_atom": 107, "magnetic_order": "none"}, "notes_on_the_results": {"notes": ["By Löwdin's projections, Cu's d orbitals hold 9.77 electrons, and dxy + dx²−y² − (dxz + dyz)/2 − dz² is +0.01, with z along the axis of Vzz. These counts move charge from anions to cations, so they compare only between sites with like neighbours, and to about 0.03 electron. A positive imbalance makes Vzz more positive, but uneven p orbitals, which aren't counted, often outweigh it.", "At Ca1, Ca2, Ca3, Ca4, Ca5 and Ga, a coarser mesh of k-points may change the gradient by up to a quarter, or by 0.04 × 10²¹ V/m² where it is small.", "Where the asymmetry is near 1, Vzz's sign and axis say little."]}, "run_times": {"this_property": ["r²SCAN single point with electric field gradients, 2 runs (11 atoms): 18 s (288 k-points) and 46 s (588 k-points) on 16 vCPUs.", "r²SCAN single point (11 atoms, 288 k-points): 47 s on 16 vCPUs (Intel Xeon).", "Together these used 30 vCPU-minutes."]}}